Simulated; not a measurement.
{"material": "amorphous SnO₂ on Ge", "family": "amorphous insulators on silicon, germanium and other cubic channels", "design": {"channel": "Ge", "host": "Sn", "guest": null, "share": 0.2, "nitrogen": 0}, "what": "one periodic stack of amorphous SnO₂ and Ge(001), with two interfaces", "formula": "Sn45Ge88O106", "method": "A stack is periodic, with two abrupt interfaces on Ge(001), and has no native oxide, interlayer, hydrogen or fixed charge. The insulator has just enough extra anions to take the electrons of the faces' cut bonds. The insulator was melted and quenched between the faces by the learned potential PET-MAD, with every mass set to 25 u, under restraints that keep the channel whole, its back bonds free of anions, the anions apart and the film unpolarised. Then r²SCAN relaxed it for up to about eight steps at one k-point, with the channel's inner planes held, and lined up the two sides by the potentials at their atoms. The insulator's edges are medians over 6 cells of the glass alone, which PET-MAD quenched and r²SCAN relaxed. They are from PBE0 with 1/ε∞ of exact exchange, in one snapshot of PET-MAD's zero-point and 300 K vibrations. The channel's edges are HSE06's at r²SCAN's lattice, with the valence edge raised as spin–orbit coupling raises r²SCAN's. The code is our DFT code, but for the channel's lattice and spin–orbit shift and the glass's ε∞, which are VASP's.", "check_against_measurements": {"summary": "This method failed its check, against internal photoemission from one group on 12 channels and photoemission from seven groups on silicon. Between channels, a change in the insulator's conduction edge over the channel's valence edge was 0.68 eV off (root mean square), where 0.5 was allowed and predicting no change gives 0.70. A change of insulator was 0.69 eV off for electrons, against 0.64, and 0.87 for holes, against 0.92. Without silica, both were about twice as far off as predicting no change. Against internal photoemission, the conduction edges of insulators other than silica lay 0.5 eV too low on silicon, on average, and 0.5 eV too high on germanium. Barriers for holes were 0.7 eV too high on average, and Al₂O₃'s and HfO₂'s on silicon 0.9 to 2.3 eV too high. Nine of the alloy channels weren't compared, SiGe among them. The channel's gap, which the barrier for electrons subtracts, is unchecked, as are the density, the permittivity and the bonds.", "properties": {}}, "caveats": ["The potential feels no long-range field, and it sets where the ions near the interface end up, and so the interface's dipole. Melting eight pairs again in r²SCAN moved their mean barriers by up to 0.7 eV, and the standard errors leave that out.", "A stack has a gap if r²SCAN gives it over 0.3 eV at its one k-point. The others are averaged in, and the mean is unsound if they are the majority.", "By our own rule, a cell is partly crystallised if its cations' strongest Bragg peak is over half a perfect crystal's. Glassy ones have 0.15 to 0.4 of it, and some lie between.", "The hybrid's gaps of these glasses can miss those of real films by about 2 eV either way. Silica's is 9.9 eV against a measured 8.9 (Afanas'ev and Stesmans, 2000)."], "this_stack": {"electron_barrier_ev": -0.965, "hole_barrier_ev": 3.236, "r2scan_gap_at_one_k_point_ev": 0.516}, "mean_of_all_stacks": {"electron_barrier_ev": null, "hole_barrier_ev": null, "percent_with_a_gap": 40.0}, "partly_crystallised": false, "strongest_bragg_peak_of_the_cations": 0.322, "mean_atom_of_the_channel_faces": {"bonds_to_insulator_anions": 2.188, "bonds_to_insulator_cations": 0.0, "bonds_along_the_face": 0.0, "share_with_under_four_bonds": 0.0}, "largest_force_left_ev_angstrom": 0.42, "quench_ps": 14.4, "structure_from_learned_potential": {"lattice_angstrom": [[11.361, 0.0, 0.0], [0.0, 11.361, 0.0], [0.0, 0.0, 32.442]], "sites_fractional": [["Ge", 0.0019, 0.9967, 0.4311], ["Ge", 0.2752, 0.2782, 0.4471], ["Ge", 0.985, 0.4675, 0.4404], ["Ge", 0.2604, 0.776, 0.4373], ["Ge", 0.4835, 0.9699, 0.45], ["Ge", 0.7722, 0.263, 0.439], ["Ge", 0.4834, 0.4903, 0.4378], ["Ge", 0.8111, 0.7844, 0.4545], ["Ge", 0.1306, 0.3675, 0.396], ["Ge", 0.383, 0.1254, 0.4025], ["Ge", 0.133, 0.8792, 0.3885], ["Ge", 0.3712, 0.6289, 0.3953], ["Ge", 0.6285, 0.3777, 0.3967], ["Ge", 0.8755, 0.1286, 0.3919], ["Ge", 0.6363, 0.8684, 0.4048], ["Ge", 0.8839, 0.6296, 0.401], ["Ge", 0.0038, 0.2505, 0.3501], ["Ge", 0.259, 0.0113, 0.3512], ["Ge", 0.0017, 0.7485, 0.3512], ["Ge", 0.248, 0.5012, 0.3518], ["Ge", 0.5027, 0.2494, 0.3537], ["Ge", 0.7457, 0.9971, 0.3533], ["Ge", 0.5062, 0.7519, 0.3541], ["Ge", 0.7528, 0.5073, 0.3538], ["Ge", 0.125, 0.125, 0.3064], ["Ge", 0.375, 0.375, 0.3064], ["Ge", 0.125, 0.625, 0.3064], ["Ge", 0.375, 0.875, 0.3064], ["Ge", 0.625, 0.125, 0.3064], ["Ge", 0.875, 0.375, 0.3064], ["Ge", 0.625, 0.625, 0.3064], ["Ge", 0.875, 0.875, 0.3064], ["Ge", 0.0, 0.0, 0.2626], ["Ge", 0.25, 0.25, 0.2626], ["Ge", 0.0, 0.5, 0.2626], ["Ge", 0.25, 0.75, 0.2626], ["Ge", 0.5, 0.0, 0.2626], ["Ge", 0.75, 0.25, 0.2626], ["Ge", 0.5, 0.5, 0.2626], ["Ge", 0.75, 0.75, 0.2626], ["Ge", 0.125, 0.375, 0.2189], ["Ge", 0.375, 0.125, 0.2189], ["Ge", 0.125, 0.875, 0.2189], ["Ge", 0.375, 0.625, 0.2189], ["Ge", 0.625, 0.375, 0.2189], ["Ge", 0.875, 0.125, 0.2189], ["Ge", 0.625, 0.875, 0.2189], ["Ge", 0.875, 0.625, 0.2189], ["Ge", 0.0, 0.25, 0.1751], ["Ge", 0.25, 0.0, 0.1751], ["Ge", 0.0, 0.75, 0.1751], ["Ge", 0.25, 0.5, 0.1751], ["Ge", 0.5, 0.25, 0.1751], ["Ge", 0.75, 0.0, 0.1751], ["Ge", 0.5, 0.75, 0.1751], ["Ge", 0.75, 0.5, 0.1751], ["Ge", 0.125, 0.125, 0.1313], ["Ge", 0.375, 0.375, 0.1313], ["Ge", 0.125, 0.625, 0.1313], ["Ge", 0.375, 0.875, 0.1313], ["Ge", 0.625, 0.125, 0.1313], ["Ge", 0.875, 0.375, 0.1313], ["Ge", 0.625, 0.625, 0.1313], ["Ge", 0.875, 0.875, 0.1313], ["Ge", 0.003, 0.998, 0.0867], ["Ge", 0.246, 0.2531, 0.0876], ["Ge", 0.0, 0.5023, 0.0863], ["Ge", 0.2487, 0.7484, 0.0852], ["Ge", 0.506, 0.9967, 0.0888], ["Ge", 0.7446, 0.2529, 0.0875], ["Ge", 0.499, 0.4987, 0.0846], ["Ge", 0.7528, 0.745, 0.0867], ["Ge", 0.1201, 0.3745, 0.0427], ["Ge", 0.3827, 0.1306, 0.0496], ["Ge", 0.1303, 0.8803, 0.0408], ["Ge", 0.365, 0.617, 0.0398], ["Ge", 0.6373, 0.3863, 0.0394], ["Ge", 0.8687, 0.1204, 0.0469], ["Ge", 0.6216, 0.8624, 0.045], ["Ge", 0.8743, 0.6224, 0.0405], ["Ge", 0.9724, 0.2604, 0.004], ["Ge", 0.2889, 0.9932, 0.004], ["Ge", 0.9857, 0.7727, 0.9982], ["Ge", 0.2535, 0.4736, 0.994], ["Ge", 0.5129, 0.2383, 0.0025], ["Ge", 0.737, 0.002, 0.0031], ["Ge", 0.4795, 0.7609, 0.0], ["Ge", 0.8025, 0.4917, 0.9833], ["O", 0.8372, 0.2899, 0.7297], ["O", 0.3971, 0.891, 0.9899], ["O", 0.604, 0.0999, 0.9903], ["O", 0.6773, 0.1708, 0.8773], ["O", 0.0923, 0.594, 0.7819], ["Sn", 0.0352, 0.5602, 0.9136], ["Sn", 0.6126, 0.604, 0.9157], ["O", 0.592, 0.8805, 0.6498], ["O", 0.8201, 0.5254, 0.7771], ["Sn", 0.2048, 0.1301, 0.7449], ["O", 0.7142, 0.1748, 0.4778], ["O", 0.5602, 0.7253, 0.9576], ["O", 0.3919, 0.0944, 0.6486], ["Sn", 0.7272, 0.6798, 0.7624], ["O", 0.7094, 0.7497, 0.8963], ["O", 0.8774, 0.3649, 0.4592], ["Sn", 0.6651, 0.336, 0.8533], ["O", 0.5001, 0.2053, 0.5428], ["Sn", 0.9351, 0.2239, 0.7738], ["O", 0.5226, 0.6, 0.6628], ["O", 0.5321, 0.756, 0.5427], ["O", 0.5086, 0.9592, 0.9005], ["O", 0.5138, 0.2373, 0.944], ["O", 0.772, 0.1916, 0.5668], ["O", 0.7541, 0.024, 0.9461], ["O", 0.2594, 0.7452, 0.7545], ["O", 0.8894, 0.5513, 0.9442], ["Sn", 0.7248, 0.0799, 0.8185], ["Sn", 0.394, 0.0851, 0.58], ["Sn", 0.2631, 0.8552, 0.805], ["Sn", 0.2632, 0.5754, 0.7846], ["O", 0.8594, 0.2772, 0.6336], ["Sn", 0.6722, 0.9432, 0.702], ["O", 0.6582, 0.5012, 0.9651], ["O", 0.065, 0.0322, 0.7184], ["Sn", 0.1479, 0.8209, 0.9067], ["Sn", 0.8213, 0.7657, 0.8478], ["O", 0.0842, 0.1397, 0.7912], ["O", 0.026, 0.4736, 0.7029], ["O", 0.7177, 0.7558, 0.7065], ["O", 0.0797, 0.8897, 0.7961], ["O", 0.0382, 0.4307, 0.8706], ["O", 0.039, 0.7454, 0.5481], ["O", 0.4174, 0.9071, 0.5969], ["O", 0.106, 0.5375, 0.5668], ["Sn", 0.963, 0.9071, 0.7499], ["O", 0.2257, 0.2567, 0.4978], ["O", 0.5618, 0.2829, 0.6275], ["O", 0.0315, 0.3549, 0.7988], ["O", 0.5354, 0.0018, 0.4996], ["O", 0.9091, 0.6161, 0.8578], ["O", 0.1511, 0.2738, 0.7205], ["O", 0.3138, 0.6981, 0.8266], ["O", 0.4044, 0.1743, 0.7377], ["O", 0.9596, 0.8439, 0.8792], ["O", 0.313, 0.6479, 0.5071], ["O", 0.4484, 0.8929, 0.8144], ["O", 0.8336, 0.0434, 0.6275], ["O", 0.3051, 0.7644, 0.9218], ["Sn", 0.1856, 0.7277, 0.6975], ["O", 0.7175, 0.9295, 0.8496], ["O", 0.2811, 0.2472, 0.8046], ["O", 0.866, 0.7835, 0.7831], ["Sn", 0.1342, 0.1171, 0.5202], ["Sn", 0.4698, 0.3508, 0.5769], ["O", 0.0236, 0.2025, 0.9571], ["O", 0.3201, 0.2532, 0.5925], ["Sn", 0.404, 0.3524, 0.9175], ["O", 0.8458, 0.3419, 0.9883], ["Sn", 0.9706, 0.5151, 0.8136], ["Sn", 0.1851, 0.4139, 0.6865], ["O", 0.3356, 0.4616, 0.562], ["O", 0.0822, 0.9757, 0.932], ["Sn", 0.9186, 0.4259, 0.6587], ["Sn", 0.9027, 0.8669, 0.5451], ["Sn", 0.4745, 0.2246, 0.6805], ["O", 0.2618, 0.0307, 0.546], ["O", 0.2884, 0.0847, 0.9592], ["O", 0.4824, 0.3283, 0.8608], ["O", 0.1331, 0.745, 0.4663], ["O", 0.7976, 0.2456, 0.8162], ["Sn", 0.465, 0.6016, 0.5327], ["Sn", 0.4773, 0.0188, 0.7698], ["Sn", 0.325, 0.6255, 0.8841], ["Sn", 0.6031, 0.8556, 0.5847], ["O", 0.1513, 0.6425, 0.6457], ["O", 0.889, 0.5724, 0.6257], ["Sn", 0.1857, 0.3752, 0.5768], ["O", 0.0655, 0.2491, 0.5582], ["O", 0.2718, 0.5617, 0.7118], ["Sn", 0.4172, 0.9194, 0.6589], ["Sn", 0.0249, 0.6669, 0.6052], ["O", 0.7135, 0.7278, 0.6058], ["Sn", 0.5632, 0.836, 0.8599], ["O", 0.1968, 0.9312, 0.859], ["O", 0.3905, 0.4577, 0.7666], ["O", 0.1116, 0.1633, 0.8675], ["O", 0.2956, 1.0, 0.771], ["O", 0.6977, 0.4825, 0.88], ["Sn", 0.7118, 0.4102, 0.7421], ["O", 0.9525, 0.8353, 0.6118], ["Sn", 0.445, 0.302, 0.7964], ["O", 0.4329, 0.5212, 0.9196], ["Sn", 0.6544, 0.1032, 0.5294], ["O", 0.0518, 0.7263, 0.9508], ["Sn", 0.9033, 0.9624, 0.9217], ["O", 0.9058, 0.9122, 0.4639], ["O", 0.1049, 0.3791, 0.6325], ["O", 0.6121, 0.3702, 0.7947], ["O", 0.5412, 0.1442, 0.8078], ["Sn", 0.6951, 0.6373, 0.656], ["O", 0.9028, 0.0669, 0.8725], ["O", 0.8865, 0.8847, 0.9794], ["O", 0.6322, 0.117, 0.6814], ["O", 0.0669, 0.0833, 0.6291], ["O", 0.5624, 0.3505, 0.7138], ["O", 0.3833, 0.3862, 0.4592], ["O", 0.3612, 0.876, 0.4605], ["O", 0.3612, 0.3722, 0.6763], ["O", 0.4916, 0.927, 0.7169], ["Sn", 0.7006, 0.1639, 0.625], ["Sn", 0.4592, 0.5022, 0.7081], ["Sn", 0.0414, 0.0207, 0.8374], ["O", 0.7386, 0.9364, 0.5493], ["O", 0.2735, 0.4778, 0.8421], ["O", 0.2628, 0.8668, 0.6745], ["O", 0.2495, 0.2892, 0.903], ["O", 0.6588, 0.9929, 0.7644], ["O", 0.061, 0.5002, 0.4853], ["Sn", 0.1586, 0.1432, 0.9259], ["O", 0.3602, 0.3622, 0.9801], ["O", 0.8868, 0.0451, 0.7886], ["Sn", 0.1681, 0.3253, 0.8451], ["O", 0.5463, 0.5619, 0.4794], ["O", 0.0963, 0.0794, 0.4625], ["Sn", 0.9796, 0.9602, 0.6588], ["O", 0.6068, 0.5613, 0.7435], ["O", 0.5865, 0.0512, 0.589], ["Sn", 0.1417, 0.6315, 0.5135], ["O", 0.6655, 0.7235, 0.8168], ["O", 0.0246, 0.8081, 0.7005], ["O", 0.8245, 0.7436, 0.5062], ["O", 0.8486, 0.9599, 0.7045], ["Sn", 0.5972, 0.0866, 0.924], ["O", 0.1828, 0.5081, 0.9468], ["O", 0.7637, 0.49, 0.6855], ["O", 0.1398, 0.6595, 0.8783], ["O", 0.5652, 0.4902, 0.5659], ["O", 0.497, 0.68, 0.8741], ["Sn", 0.9438, 0.1542, 0.5923], ["O", 0.9827, 0.0306, 0.5445]]}, "structure_after_r2scan": {"lattice_angstrom": [[11.361, 0.0, 0.0], [0.0, 11.361, 0.0], [0.0, 0.0, 32.442]], "sites_fractional": [["Ge", 0.9913, 0.9962, 0.4331], ["Ge", 0.2718, 0.2812, 0.4445], ["Ge", 0.9774, 0.467, 0.4344], ["Ge", 0.3113, 0.7366, 0.448], ["Ge", 0.4888, 0.9773, 0.4461], ["Ge", 0.7737, 0.2588, 0.4366], ["Ge", 0.4859, 0.4847, 0.4338], ["Ge", 0.7975, 0.7798, 0.4531], ["Ge", 0.1276, 0.3668, 0.3946], ["Ge", 0.3782, 0.1249, 0.4026], ["Ge", 0.1151, 0.8663, 0.3951], ["Ge", 0.3818, 0.6211, 0.3894], ["Ge", 0.6295, 0.3701, 0.3951], ["Ge", 0.8758, 0.1257, 0.3898], ["Ge", 0.637, 0.8732, 0.4032], ["Ge", 0.8725, 0.6281, 0.3997], ["Ge", 0.0043, 0.2488, 0.3489], ["Ge", 0.2516, 0.9978, 0.3551], ["Ge", 0.9962, 0.7423, 0.351], ["Ge", 0.2445, 0.4982, 0.3501], ["Ge", 0.4984, 0.2459, 0.3526], ["Ge", 0.7465, 0.9963, 0.3513], ["Ge", 0.5106, 0.7554, 0.352], ["Ge", 0.7485, 0.5034, 0.3522], ["Ge", 0.125, 0.125, 0.3064], ["Ge", 0.375, 0.375, 0.3064], ["Ge", 0.125, 0.625, 0.3064], ["Ge", 0.375, 0.875, 0.3064], ["Ge", 0.625, 0.125, 0.3064], ["Ge", 0.875, 0.375, 0.3064], ["Ge", 0.625, 0.625, 0.3064], ["Ge", 0.875, 0.875, 0.3064], ["Ge", 0.0, 0.0, 0.2626], ["Ge", 0.25, 0.25, 0.2626], ["Ge", 0.0, 0.5, 0.2626], ["Ge", 0.25, 0.75, 0.2626], ["Ge", 0.5, 0.0, 0.2626], ["Ge", 0.75, 0.25, 0.2626], ["Ge", 0.5, 0.5, 0.2626], ["Ge", 0.75, 0.75, 0.2626], ["Ge", 0.125, 0.375, 0.2189], ["Ge", 0.375, 0.125, 0.2189], ["Ge", 0.125, 0.875, 0.2189], ["Ge", 0.375, 0.625, 0.2189], ["Ge", 0.625, 0.375, 0.2189], ["Ge", 0.875, 0.125, 0.2189], ["Ge", 0.625, 0.875, 0.2189], ["Ge", 0.875, 0.625, 0.2189], ["Ge", 0.0, 0.25, 0.1751], ["Ge", 0.25, 0.0, 0.1751], ["Ge", 0.0, 0.75, 0.1751], ["Ge", 0.25, 0.5, 0.1751], ["Ge", 0.5, 0.25, 0.1751], ["Ge", 0.75, 0.0, 0.1751], ["Ge", 0.5, 0.75, 0.1751], ["Ge", 0.75, 0.5, 0.1751], ["Ge", 0.125, 0.125, 0.1313], ["Ge", 0.375, 0.375, 0.1313], ["Ge", 0.125, 0.625, 0.1313], ["Ge", 0.375, 0.875, 0.1313], ["Ge", 0.625, 0.125, 0.1313], ["Ge", 0.875, 0.375, 0.1313], ["Ge", 0.625, 0.625, 0.1313], ["Ge", 0.875, 0.875, 0.1313], ["Ge", 0.0001, 0.0013, 0.0864], ["Ge", 0.2446, 0.2546, 0.0875], ["Ge", 0.9957, 0.5068, 0.0862], ["Ge", 0.2462, 0.7509, 0.0848], ["Ge", 0.5028, 0.0009, 0.088], ["Ge", 0.743, 0.2541, 0.0874], ["Ge", 0.4974, 0.4984, 0.0843], ["Ge", 0.7503, 0.7481, 0.0865], ["Ge", 0.1146, 0.3763, 0.0429], ["Ge", 0.3791, 0.134, 0.0472], ["Ge", 0.1269, 0.8851, 0.0397], ["Ge", 0.3643, 0.6209, 0.039], ["Ge", 0.6415, 0.3918, 0.0395], ["Ge", 0.8679, 0.1254, 0.0451], ["Ge", 0.6213, 0.8685, 0.0436], ["Ge", 0.8697, 0.6273, 0.0386], ["Ge", 0.9681, 0.2669, 0.0016], ["Ge", 0.2852, 0.996, 0.002], ["Ge", 0.9789, 0.7818, 0.9974], ["Ge", 0.2435, 0.4806, 0.995], ["Ge", 0.5221, 0.2366, 0.0035], ["Ge", 0.7417, 0.0032, 0.0006], ["Ge", 0.478, 0.7668, 0.9996], ["Ge", 0.7874, 0.4933, 0.9837], ["O", 0.8228, 0.307, 0.7238], ["O", 0.3899, 0.8914, 0.9875], ["O", 0.6007, 0.0975, 0.9883], ["O", 0.6675, 0.1764, 0.8727], ["O", 0.0751, 0.6001, 0.78], ["Sn", 0.0239, 0.5667, 0.9155], ["Sn", 0.6028, 0.6114, 0.9135], ["O", 0.5817, 0.8893, 0.6483], ["O", 0.8068, 0.5337, 0.7727], ["Sn", 0.1903, 0.1305, 0.7345], ["O", 0.7176, 0.1655, 0.4743], ["O", 0.5523, 0.7328, 0.9554], ["O", 0.3816, 0.1025, 0.6412], ["Sn", 0.7124, 0.6864, 0.7608], ["O", 0.6957, 0.7583, 0.8936], ["O", 0.8771, 0.3626, 0.4565], ["Sn", 0.6616, 0.3446, 0.85], ["O", 0.496, 0.2102, 0.5371], ["Sn", 0.9319, 0.2385, 0.7651], ["O", 0.4844, 0.6178, 0.6619], ["O", 0.5138, 0.7623, 0.5393], ["O", 0.5027, 0.971, 0.8971], ["O", 0.5111, 0.2448, 0.9444], ["O", 0.7613, 0.1995, 0.5632], ["O", 0.7524, 0.0383, 0.9426], ["O", 0.248, 0.7502, 0.7508], ["O", 0.8762, 0.5639, 0.945], ["Sn", 0.7364, 0.0855, 0.8176], ["Sn", 0.3881, 0.0911, 0.5757], ["Sn", 0.254, 0.8649, 0.8009], ["Sn", 0.2452, 0.5869, 0.7833], ["O", 0.8475, 0.2883, 0.6293], ["Sn", 0.6576, 0.9597, 0.7021], ["O", 0.6476, 0.5036, 0.9603], ["O", 0.0527, 0.0327, 0.7109], ["Sn", 0.1328, 0.8279, 0.9029], ["Sn", 0.8079, 0.7723, 0.8456], ["O", 0.0802, 0.1503, 0.784], ["O", 0.0073, 0.4886, 0.694], ["O", 0.6927, 0.7713, 0.7069], ["O", 0.0694, 0.8974, 0.7906], ["O", 0.0271, 0.4402, 0.8705], ["O", 0.0381, 0.7642, 0.5392], ["O", 0.4088, 0.9121, 0.5938], ["O", 0.1139, 0.5551, 0.5577], ["Sn", 0.9503, 0.9099, 0.7451], ["O", 0.2164, 0.2667, 0.4953], ["O", 0.551, 0.2908, 0.623], ["O", 0.0167, 0.3633, 0.7978], ["O", 0.5296, 0.0048, 0.4971], ["O", 0.8945, 0.6237, 0.8553], ["O", 0.1171, 0.2786, 0.7157], ["O", 0.2963, 0.7094, 0.8247], ["O", 0.3711, 0.169, 0.7255], ["O", 0.9461, 0.8437, 0.8788], ["O", 0.3054, 0.6627, 0.498], ["O", 0.4381, 0.9045, 0.8111], ["O", 0.824, 0.0531, 0.6234], ["O", 0.294, 0.7806, 0.9162], ["Sn", 0.1746, 0.734, 0.6929], ["O", 0.7074, 0.9337, 0.8457], ["O", 0.2651, 0.2725, 0.8028], ["O", 0.8515, 0.7917, 0.78], ["Sn", 0.1251, 0.1269, 0.5183], ["Sn", 0.4685, 0.3558, 0.5708], ["O", 0.0201, 0.2071, 0.9549], ["O", 0.315, 0.2664, 0.5851], ["Sn", 0.3971, 0.3621, 0.9203], ["O", 0.8475, 0.3475, 0.9817], ["Sn", 0.9533, 0.5212, 0.8122], ["Sn", 0.164, 0.4172, 0.6814], ["O", 0.3404, 0.4756, 0.5537], ["O", 0.0713, 0.9858, 0.9269], ["Sn", 0.8937, 0.4463, 0.6514], ["Sn", 0.892, 0.8769, 0.5387], ["Sn", 0.4583, 0.2339, 0.6756], ["O", 0.2544, 0.0388, 0.5423], ["O", 0.2821, 0.0847, 0.9562], ["O", 0.4792, 0.3441, 0.8636], ["O", 0.1527, 0.7562, 0.4488], ["O", 0.7899, 0.2558, 0.8104], ["Sn", 0.4653, 0.6024, 0.5297], ["Sn", 0.4598, 0.0398, 0.768], ["Sn", 0.3143, 0.6348, 0.8824], ["Sn", 0.59, 0.8616, 0.5821], ["O", 0.1504, 0.6645, 0.6376], ["O", 0.8924, 0.5724, 0.6102], ["Sn", 0.1836, 0.3888, 0.5693], ["O", 0.057, 0.2599, 0.5545], ["O", 0.2478, 0.5644, 0.7074], ["Sn", 0.407, 0.9296, 0.6564], ["Sn", 0.0238, 0.6769, 0.5974], ["O", 0.6859, 0.7252, 0.6043], ["Sn", 0.5504, 0.8441, 0.8571], ["O", 0.1824, 0.9386, 0.8545], ["O", 0.3769, 0.477, 0.7656], ["O", 0.0994, 0.1737, 0.8654], ["O", 0.2797, 0.0122, 0.769], ["O", 0.6895, 0.4937, 0.8758], ["Sn", 0.6934, 0.4189, 0.7388], ["O", 0.9411, 0.8408, 0.6043], ["Sn", 0.4266, 0.3323, 0.8029], ["O", 0.4198, 0.5326, 0.9192], ["Sn", 0.649, 0.1057, 0.5263], ["O", 0.0457, 0.7361, 0.9499], ["Sn", 0.8955, 0.9713, 0.9172], ["O", 0.8985, 0.9078, 0.4662], ["O", 0.1055, 0.3936, 0.6243], ["O", 0.5984, 0.3892, 0.7936], ["O", 0.5054, 0.1731, 0.8028], ["Sn", 0.6541, 0.6587, 0.6582], ["O", 0.892, 0.0652, 0.8632], ["O", 0.8787, 0.8943, 0.9766], ["O", 0.6186, 0.1284, 0.6775], ["O", 0.0558, 0.0869, 0.6237], ["O", 0.5439, 0.3601, 0.7098], ["O", 0.3766, 0.3932, 0.4564], ["O", 0.3673, 0.879, 0.4519], ["O", 0.3424, 0.3779, 0.6727], ["O", 0.4792, 0.9434, 0.7153], ["Sn", 0.6915, 0.1733, 0.622], ["Sn", 0.4344, 0.5082, 0.7061], ["Sn", 0.0406, 0.0361, 0.8303], ["O", 0.7266, 0.9397, 0.5458], ["O", 0.2676, 0.4886, 0.8408], ["O", 0.2533, 0.8782, 0.6733], ["O", 0.2473, 0.2936, 0.9009], ["O", 0.6446, 0.0197, 0.7637], ["O", 0.057, 0.5135, 0.4777], ["Sn", 0.1547, 0.1501, 0.9236], ["O", 0.3479, 0.3695, 0.9805], ["O", 0.8824, 0.056, 0.7806], ["Sn", 0.1555, 0.3377, 0.8451], ["O", 0.5336, 0.5764, 0.4738], ["O", 0.0913, 0.0809, 0.4612], ["Sn", 0.9662, 0.9639, 0.6534], ["O", 0.5927, 0.5718, 0.7373], ["O", 0.5778, 0.0578, 0.5856], ["Sn", 0.1257, 0.6493, 0.5041], ["O", 0.6504, 0.73, 0.8144], ["O", 0.0116, 0.81, 0.6954], ["O", 0.8108, 0.7405, 0.5051], ["O", 0.835, 0.9616, 0.6995], ["Sn", 0.5913, 0.0957, 0.9221], ["O", 0.1696, 0.5122, 0.9477], ["O", 0.743, 0.5106, 0.6783], ["O", 0.1268, 0.662, 0.878], ["O", 0.5704, 0.4902, 0.5598], ["O", 0.4851, 0.6867, 0.8712], ["Sn", 0.934, 0.166, 0.5888], ["O", 0.9703, 0.0426, 0.5401]]}, "definitions": "The barrier for holes is the channel's valence edge less the insulator's, and that for electrons is the insulator's conduction edge less the channel's. By our own rule, the glass's valence edge passes over one filled level for every 20 anions, which in oxides usually puts it 0.2 to 0.7 eV under the highest, and with nitrogen can put it further. Its conduction edge passes over up to as many empty levels that are spread over fewer than ten atoms.", "notes_on_the_results": {"why_null": "Most of this design's stacks have no gap, so charge can cross their interfaces and pin the line-up. The mean barriers are left null, as are those of each stack with no gap."}, "run_times": ["r²SCAN and HSE06 on the channel's crystal in our DFT code (8 atoms): 44 s on 16 vCPUs (Intel Xeon).", "melt, quench and vibrations of the glass with PET-MAD, 6 runs (111 atoms): 838 to 2,584 s each on 4 vCPUs (AMD EPYC, Intel Xeon).", "r²SCAN relaxation of the glass in our DFT code, 6 runs (111 atoms): 96 to 337 s each on 16 vCPUs (AMD EPYC).", "levels of the glass in our DFT code, once with HSE06 and twice with dielectric-dependent PBE0, 6 runs (111 atoms): 281 to 1,157 s each on 16 vCPUs (AMD EPYC, Intel Xeon).", "melt and quench of the insulator on the channel with PET-MAD, 10 runs (239 atoms): 594 to 1,712 s each on 16 vCPUs (AMD EPYC, Intel Xeon).", "r²SCAN relaxation of the stack in our DFT code, 10 runs (239 atoms): 266 to 668 s each on 16 vCPUs (AMD EPYC, Intel Xeon)."]}